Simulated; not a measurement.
{"material": "amorphous AlTaO₄ on InP", "family": "amorphous insulators on silicon, germanium and other cubic channels", "design": {"channel": "InP", "host": "Ta", "guest": "Al", "share": 0.5, "nitrogen": 0}, "what": "one cell of amorphous AlTaO₄", "formula": "Al18Ta18O72", "method": "Quenched from the melt with the learned potential PET-MAD, which also gave the vibrations, and relaxed with its cell in r²SCAN (our DFT code). The gap with vibrations is from one snapshot, so its difference from the gap at rest is noisy. A gap is at Γ. It passes over one filled level for every 20 anions, and up to as many empty ones that are spread over fewer than ten atoms. The optical permittivity is from r²SCAN in VASP.", "check_against_measurements": {"summary": "This method failed its check, against internal photoemission from one group on 12 channels and photoemission from seven groups on silicon. Between channels, a change in the insulator's conduction edge over the channel's valence edge was 0.68 eV off (root mean square), where 0.5 was allowed and predicting no change gives 0.70. A change of insulator was 0.69 eV off for electrons, against 0.64, and 0.87 for holes, against 0.92. Without silica, both were about twice as far off as predicting no change. Against internal photoemission, the conduction edges of insulators other than silica lay 0.5 eV too low on silicon, on average, and 0.5 eV too high on germanium. Barriers for holes were 0.7 eV too high on average, and Al₂O₃'s and HfO₂'s on silicon 0.9 to 2.3 eV too high. Nine of the alloy channels weren't compared, SiGe among them. The channel's gap, which the barrier for electrons subtracts, is unchecked, as are the density, the permittivity and the bonds.", "properties": {}}, "caveats": ["By our own rule, a cell is partly crystallised if its cations' strongest Bragg peak is over half a perfect crystal's. Glassy ones have 0.15 to 0.4 of it, and some lie between.", "The hybrid's gaps of these glasses can miss those of real films by about 2 eV either way. Silica's is 9.9 eV against a measured 8.9 (Afanas'ev and Stesmans, 2000)."], "quench_ps": 14.1, "partly_crystallised": false, "density_g_cm3": 5.511, "optical_permittivity_zz": 3.371, "gap_ev": {"r2scan": 3.947, "hse06": 5.092, "dielectric_dependent_pbe0": 6.317, "dielectric_dependent_pbe0_with_vibrations": 6.122}, "cations": {"Al": {"anions_around": 4.556, "median_bond_angstrom": 1.811}, "Ta": {"anions_around": 5.778, "median_bond_angstrom": 1.979}}, "largest_force_left_ev_angstrom": 0.009, "structure_from_learned_potential": {"lattice_angstrom": [[11.368, 0.0, 0.0], [0.0, 11.368, 0.0], [0.0, 0.0, 11.368]], "sites_fractional": [["Al", 0.2329, 0.3849, 0.2428], ["O", 0.0892, 0.3075, 0.7207], ["O", 0.154, 0.1205, 0.8933], ["Al", 0.7855, 0.6353, 0.7388], ["O", 0.2635, 0.9836, 0.6894], ["O", 0.9653, 0.4193, 0.4448], ["O", 0.5838, 0.1002, 0.0261], ["Ta", 0.0706, 0.2685, 0.8876], ["O", 0.7435, 0.1583, 0.6186], ["O", 0.7457, 0.0424, 0.1476], ["O", 0.9684, 0.1963, 0.5121], ["O", 0.6506, 0.8191, 0.4512], ["O", 0.0231, 0.3944, 0.9955], ["O", 0.5205, 0.2012, 0.7037], ["Ta", 0.6009, 0.1207, 0.5312], ["Al", 0.5186, 0.3609, 0.7025], ["Ta", 0.2783, 0.9532, 0.4994], ["O", 0.3093, 0.2765, 0.3291], ["Al", 0.7602, 0.848, 0.8274], ["Ta", 0.3325, 0.2414, 0.4865], ["O", 0.5502, 0.6432, 0.5484], ["Al", 0.7095, 0.0132, 0.9843], ["Ta", 0.8416, 0.1105, 0.7389], ["O", 0.6206, 0.4198, 0.6011], ["O", 0.4473, 0.0505, 0.8427], ["O", 0.8084, 0.3162, 0.024], ["O", 0.5072, 0.254, 0.4535], ["Ta", 0.0482, 0.7534, 0.8443], ["O", 0.8213, 0.7869, 0.2081], ["O", 0.4016, 0.8431, 0.5248], ["O", 0.8324, 0.9516, 0.7364], ["O", 0.5189, 0.9137, 0.1919], ["Al", 0.4785, 0.8998, 0.8751], ["Al", 0.7571, 0.5156, 0.2362], ["O", 0.9933, 0.7345, 0.0292], ["Ta", 0.9453, 0.3171, 0.1362], ["O", 0.0783, 0.7784, 0.689], ["O", 0.2178, 0.3729, 0.8809], ["O", 0.0168, 0.1811, 0.0466], ["Ta", 0.887, 0.2764, 0.4004], ["Al", 0.0827, 0.0298, 0.0254], ["O", 0.7258, 0.2473, 0.4243], ["Al", 0.3835, 0.096, 0.7083], ["Ta", 0.5789, 0.0643, 0.2008], ["Ta", 0.1153, 0.4934, 0.4773], ["Ta", 0.7938, 0.8052, 0.3777], ["O", 0.0287, 0.0794, 0.6904], ["Al", 0.0393, 0.7772, 0.5394], ["O", 0.3855, 0.3737, 0.5872], ["O", 0.8776, 0.7363, 0.8146], ["Ta", 0.0302, 0.5682, 0.036], ["Ta", 0.5483, 0.8076, 0.6045], ["Al", 0.5504, 0.1761, 0.8839], ["O", 0.0684, 0.9225, 0.8917], ["Ta", 0.7082, 0.4265, 0.9613], ["O", 0.6327, 0.4588, 0.3497], ["O", 0.9194, 0.2316, 0.8321], ["O", 0.4414, 0.2676, 0.9696], ["O", 0.683, 0.7526, 0.7188], ["O", 0.1789, 0.3256, 0.5279], ["O", 0.3209, 0.3663, 0.117], ["O", 0.4145, 0.0869, 0.5439], ["O", 0.9274, 0.1805, 0.2624], ["O", 0.1857, 0.5195, 0.6341], ["O", 0.6292, 0.8997, 0.9026], ["O", 0.8252, 0.9054, 0.9684], ["O", 0.2041, 0.115, 0.4939], ["O", 0.3953, 0.556, 0.9884], ["O", 0.6121, 0.3408, 0.8549], ["O", 0.7679, 0.5333, 0.8553], ["Ta", 0.669, 0.5433, 0.5027], ["O", 0.2089, 0.7264, 0.9028], ["O", 0.5569, 0.2516, 0.2104], ["O", 0.8414, 0.9657, 0.3584], ["O", 0.7193, 0.1159, 0.8587], ["O", 0.2775, 0.2096, 0.6861], ["O", 0.6672, 0.5016, 0.1024], ["O", 0.0372, 0.5825, 0.8704], ["O", 0.8936, 0.7894, 0.5047], ["O", 0.4017, 0.4228, 0.7917], ["O", 0.3058, 0.7607, 0.1791], ["O", 0.0732, 0.6466, 0.4701], ["O", 0.3079, 0.9572, 0.333], ["O", 0.2138, 0.9845, 0.0924], ["O", 0.4634, 0.8199, 0.7447], ["O", 0.7674, 0.619, 0.3588], ["Al", 0.6022, 0.3104, 0.3448], ["Al", 0.1005, 0.1915, 0.5974], ["O", 0.8267, 0.3708, 0.257], ["O", 0.083, 0.3552, 0.2166], ["O", 0.2176, 0.4936, 0.3521], ["O", 0.1377, 0.8804, 0.487], ["Al", 0.3589, 0.4039, 0.9527], ["O", 0.7986, 0.573, 0.6003], ["Al", 0.422, 0.2463, 0.1232], ["Al", 0.8963, 0.8395, 0.088], ["Ta", 0.3113, 0.6903, 0.0252], ["Al", 0.8802, 0.0341, 0.2306], ["O", 0.3998, 0.8366, 0.9948], ["O", 0.1805, 0.5807, 0.0944], ["O", 0.9795, 0.9657, 0.1322], ["O", 0.9034, 0.5227, 0.1353], ["Al", 0.1365, 0.0106, 0.777], ["O", 0.4056, 0.0986, 0.1672], ["O", 0.6038, 0.0647, 0.3699], ["Ta", 0.2527, 0.3847, 0.7045], ["Ta", 0.3416, 0.9264, 0.1741], ["O", 0.5985, 0.9748, 0.6048]]}, "structure_after_r2scan": {"lattice_angstrom": [[11.605, -0.149, -0.061], [-0.149, 11.677, -0.137], [-0.061, -0.137, 10.888]], "sites_fractional": [["Al", 0.2323, 0.3828, 0.2515], ["O", 0.1043, 0.2986, 0.7144], ["O", 0.1477, 0.1203, 0.8946], ["Al", 0.7781, 0.6382, 0.7408], ["O", 0.2607, 0.9803, 0.6885], ["O", 0.9722, 0.4156, 0.4684], ["O", 0.6034, 0.1164, 0.0117], ["Ta", 0.0728, 0.2695, 0.8878], ["O", 0.735, 0.1455, 0.6261], ["O", 0.7447, 0.0435, 0.1488], ["O", 0.9564, 0.1928, 0.5277], ["O", 0.6529, 0.8156, 0.4586], ["O", 0.0284, 0.3977, 0.0011], ["O", 0.5154, 0.1975, 0.7117], ["Ta", 0.5949, 0.11, 0.5414], ["Al", 0.518, 0.356, 0.7024], ["Ta", 0.278, 0.947, 0.4928], ["O", 0.3183, 0.2658, 0.312], ["Al", 0.7582, 0.8538, 0.8142], ["Ta", 0.3341, 0.2299, 0.4831], ["O", 0.5366, 0.6405, 0.5412], ["Al", 0.7203, 0.0168, 0.9801], ["Ta", 0.8621, 0.0999, 0.7231], ["O", 0.6118, 0.4262, 0.6025], ["O", 0.4355, 0.0516, 0.8515], ["O", 0.8184, 0.3204, 0.0223], ["O", 0.5065, 0.2419, 0.4603], ["Ta", 0.0423, 0.7556, 0.8415], ["O", 0.82, 0.7873, 0.2063], ["O", 0.3954, 0.8388, 0.5172], ["O", 0.8321, 0.9455, 0.7101], ["O", 0.5204, 0.9285, 0.1808], ["Al", 0.4794, 0.9064, 0.8737], ["Al", 0.7609, 0.5129, 0.2372], ["O", 0.993, 0.7377, 0.0323], ["Ta", 0.9489, 0.317, 0.1402], ["O", 0.0811, 0.7847, 0.683], ["O", 0.2209, 0.3724, 0.8849], ["O", 0.0185, 0.1854, 0.0522], ["Ta", 0.8848, 0.2834, 0.4137], ["Al", 0.0791, 0.0349, 0.0284], ["O", 0.7288, 0.2637, 0.438], ["Al", 0.3765, 0.091, 0.7099], ["Ta", 0.5808, 0.0757, 0.1931], ["Ta", 0.1234, 0.4895, 0.4827], ["Ta", 0.7932, 0.807, 0.3782], ["O", 0.0372, 0.071, 0.6829], ["Al", 0.0471, 0.7704, 0.5265], ["O", 0.3878, 0.365, 0.5832], ["O", 0.8765, 0.741, 0.805], ["Ta", 0.0237, 0.573, 0.0357], ["Ta", 0.5381, 0.8005, 0.5998], ["Al", 0.5247, 0.1854, 0.8937], ["O", 0.0636, 0.9228, 0.8927], ["Ta", 0.7141, 0.4211, 0.9582], ["O", 0.6335, 0.4527, 0.3479], ["O", 0.933, 0.2434, 0.8138], ["O", 0.4322, 0.2724, 0.9841], ["O", 0.6757, 0.7486, 0.7207], ["O", 0.1848, 0.3157, 0.5151], ["O", 0.3186, 0.3778, 0.1235], ["O", 0.4092, 0.0794, 0.5433], ["O", 0.9188, 0.1847, 0.269], ["O", 0.1949, 0.5106, 0.6413], ["O", 0.6293, 0.9217, 0.8839], ["O", 0.8151, 0.8929, 0.9671], ["O", 0.2031, 0.1085, 0.4859], ["O", 0.3839, 0.563, 0.9919], ["O", 0.6096, 0.3323, 0.8595], ["O", 0.7645, 0.5341, 0.8552], ["Ta", 0.6589, 0.5477, 0.4998], ["O", 0.2015, 0.7305, 0.9004], ["O", 0.5526, 0.2512, 0.2187], ["O", 0.8401, 0.9648, 0.3667], ["O", 0.7929, 0.1017, 0.8741], ["O", 0.2843, 0.2057, 0.6825], ["O", 0.6678, 0.4899, 0.1028], ["O", 0.0267, 0.5877, 0.8639], ["O", 0.9036, 0.7794, 0.494], ["O", 0.4068, 0.4158, 0.798], ["O", 0.3003, 0.7737, 0.1809], ["O", 0.0806, 0.6364, 0.47], ["O", 0.3203, 0.968, 0.3277], ["O", 0.209, 0.9902, 0.0941], ["O", 0.4588, 0.8149, 0.7468], ["O", 0.7541, 0.6222, 0.3561], ["Al", 0.6028, 0.3088, 0.3599], ["Al", 0.1021, 0.186, 0.588], ["O", 0.8382, 0.3775, 0.2653], ["O", 0.0827, 0.3584, 0.2328], ["O", 0.235, 0.4904, 0.3632], ["O", 0.1419, 0.8703, 0.4659], ["Al", 0.3587, 0.4085, 0.9628], ["O", 0.7898, 0.5758, 0.5966], ["Al", 0.4076, 0.2533, 0.1477], ["Al", 0.8966, 0.8409, 0.0859], ["Ta", 0.3025, 0.6937, 0.0259], ["Al", 0.8752, 0.0382, 0.2373], ["O", 0.3939, 0.8443, 0.9923], ["O", 0.1727, 0.5924, 0.0955], ["O", 0.9721, 0.9725, 0.1328], ["O", 0.8984, 0.5334, 0.1371], ["Al", 0.1365, 0.0057, 0.7776], ["O", 0.4112, 0.1006, 0.1492], ["O", 0.6133, 0.0704, 0.3701], ["Ta", 0.26, 0.3764, 0.7048], ["Ta", 0.344, 0.9339, 0.1586], ["O", 0.5834, 0.9679, 0.6099]]}, "run_times": ["r²SCAN and HSE06 on the channel's crystal in our DFT code (8 atoms): 28 s on 16 vCPUs (AMD EPYC).", "melt, quench and vibrations of the glass with PET-MAD, 6 runs (108 atoms): 1,697 to 1,790 s each on 4 vCPUs (AMD EPYC).", "r²SCAN relaxation of the glass in our DFT code, 6 runs (108 atoms): 125 to 575 s each on 16 vCPUs (AMD EPYC).", "levels of the glass in our DFT code, once with HSE06 and twice with dielectric-dependent PBE0, 6 runs (108 atoms): 189 to 618 s each on 16 vCPUs (AMD EPYC, Intel Xeon).", "melt and quench of the insulator on the channel with PET-MAD, 10 runs (250 atoms): 1,145 to 1,664 s each on 16 vCPUs (AMD EPYC).", "r²SCAN relaxation of the stack in our DFT code, 10 runs (250 atoms): 210 to 561 s each on 16 vCPUs (AMD EPYC, Intel Xeon)."]}